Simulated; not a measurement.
{"formula": "ZnAl2Te4", "space_group": "I-4", "property": "refractive index and optical absorption", "method": {"name": "r²SCAN with spin–orbit coupling, by independent particles, with the shift that would give HSE06's gap without the coupling, and without excitons, local fields or phonons", "program": "dft", "known_error": "In our tests it missed 15 measured gaps of compounds of Tl, Pb or Bi by 0.4 eV on average, mostly too low, and eight refractive indices were 4% too high."}, "notes": ["Each transition is smeared by 0.1 eV, which limits how well an onset is placed.", "The onsets share the error of HSE06's gap. In our tests on 150 semiconductors to which it gave 1 to 4 eV, HSE06 missed the measured gap by 0.3 eV on average, and was up to about 1 eV too narrow in ionic ones.", "The remaining notes are on the crystal's structure and ground state.", "The gap in r²SCAN+rVV10 is typically 20 to 30% too narrow, by our tests.", "With spin–orbit coupling a gap in r²SCAN+rVV10 is usually too narrow, so it needn't be nearer the real one than the gap without."], "values": {"refractive_index_at_long_wavelengths": 2.71, "electronic_permittivity": 7.37, "refractive_index_at_589_nm": 2.99, "refractive_index_at_589_nm_by_polarisation": {"across c": 2.98, "along c": 2.99}, "birefringence_at_long_wavelengths": 0.003, "birefringence_at_589_nm": 0.011, "abbe_number": null, "onset_of_direct_absorption_at_1_per_μm_eV": 2.45, "onset_above_band_gap_eV": 0.27, "onset_of_direct_absorption_at_10_per_μm_eV": 3.19, "direct_absorption_at_589_nm_per_μm": 0, "efficiency_of_an_ideal_solar_cell_0.5_μm_thick_by_direct_absorption_percent": 11.5}, "structure": {"cell": {"a": 5.999, "c": 11.831}, "sites": [["Zn", "2a", 0, 0, 0], ["Al", "2b", 0, 0, 0.5], ["Al", "2c", 0, 0.5, 0.25], ["Te", "8g", 0.2349, 0.2618, 0.6327]], "relaxed_in": "r²SCAN+rVV10", "starting_structure": "a calculated one from the Materials Project"}, "ground_state": {"method": "r²SCAN+rVV10", "program": "dft", "energy_above_hull_meV_per_atom": 0, "magnetic_order": "none"}, "notes_on_the_results": {"notes": ["Every transition is moved up by 0.35 eV, which without the coupling would make the least direct gap 2.57 eV, as in HSE06. The coupling narrows r²SCAN's least direct gap by 0.26 eV, to 1.95 eV, which the shift makes 2.31 eV. It narrows r²SCAN's band gap by 0.26 eV, and the same change turns the 2.45 eV in HSE06 into 2.18 eV.", "Some polarisation reaches 1 per μm at 2.43 eV, and at 2.62 eV all of them do, a spread of 0.19 eV. By axis, it is first reached at 2.43 eV across c and 2.59 eV along c.", "Up to 9 eV, the mean ε₂, smoothed, has a peak of 15 at 5.3 eV.", "The mean index rises by 0.2512 from 656 to 486 nm, for an Abbe number of 7.9, which doesn't count, since the crystal absorbs at or near those wavelengths.", "Sunlight (AM1.5G) offers 10.9 mA/cm² above the band gap of 2.18 eV, of which a film 500 nm thick on a mirror, with no reflection at its front, absorbs 6.7. With only the radiative loss of a perfect absorber with that gap, a film's efficiency would be 11.5%.", "Without the coupling, by the same functional and shift, absorption would reach 1 per μm at 2.64 eV, which is 0.19 eV above its band gap of 2.45 eV; the index at 589 nm would be 2.96; a film's efficiency would be 8.9%."]}, "run_times": {"this_property": ["r²SCAN single point, 2 runs (7 atoms): 5 s (4×4×4 k-mesh) and 9 s (200 k-points) on 4 vCPUs (AMD EPYC).", "r²SCAN single point with band energies, 2 runs (7 atoms, 4×4×4 k-mesh): 12 s (bands at 41 k-points) and 15 s (bands at 62 k-points) on 4 vCPUs (AMD EPYC).", "HSE06 single point with band energies (7 atoms, 4×4×4 k-mesh, bands at 2 k-points): 36 s on 16 vCPUs (AMD EPYC).", "r²SCAN+SOC single point with band energies (7 atoms, 4×4×4 k-mesh, with a search for the band edges): 42 s on 16 vCPUs (AMD EPYC).", "r²SCAN+SOC single point with independent-particle optics (7 atoms, 128 k-points, 1,024-point k-mesh for the optics, 76 empty bands): 3.9 min on 16 vCPUs (AMD EPYC).", "r²SCAN single point with independent-particle optics (7 atoms, 128 k-points, 1,024-point k-mesh for the optics, 38 empty bands): 58 s on 16 vCPUs (Intel Xeon).", "r²SCAN single point with independent-particle optics (7 atoms, 75 k-points, 38 empty bands): 80 s on 4 vCPUs (AMD EPYC).", "Together these used 1.8 vCPU-hours."]}}